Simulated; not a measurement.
{"material": "amorphous Nd₀.₅Zn₀.₅O₀.₉₁N₀.₂₃ on monolayer WSe₂", "family": "amorphous insulators on monolayer channels", "design": {"channel": "WSe2", "host": "Zn", "guest": "Nd", "share": 0.5, "nitrogen": 0.2}, "what": "one cell of amorphous Nd₀.₅Zn₀.₅O₀.₉₁N₀.₂₃", "formula": "Nd26Zn26N12O47", "method": "Quenched from the melt with the learned potential PET-MAD, which also gave the vibrations, and relaxed with its cell in r²SCAN (our DFT code). The gap with vibrations is from one snapshot, so its difference from the gap at rest is noisy. A gap is at Γ. It passes over one filled level for every 20 anions, and up to as many empty ones that are spread over fewer than ten atoms. The optical permittivity is from r²SCAN in VASP.", "check_against_measurements": {"summary": "This method failed its check, against 20 barriers for holes by photoemission on MoS₂ and WS₂ of one or more layers. A change of insulator was 1.31 eV off (root mean square), where 0.5 was allowed and predicting no change gives 1.28. The values were 1.0 eV off, and the worst, one each of TiO₂ and ZnO, 2.5 eV. Three changes of channel on silica were 0.95 eV off, against 0.57. Six conduction edges by internal photoemission were from 0.4 eV too low to 1.4 eV too high. These figures are from before hydrogen was tethered to the anions in the melt. The channel's gap, which the barrier for electrons subtracts, is unchecked, as are the density, the permittivity and the bonds.", "properties": {}}, "known_limit": "Where our DFT code holds a lanthanide's 4f shell in the core, it uses pslibrary's PAW files with an added f projector. That projector was set by agreement with VASP, so a repeat in VASP isn't wholly independent.", "caveats": ["The learned potential treated Nd as La. DFT has Nd with its 4f shell in the core, so the edges leave out any 4f levels.", "By our own rule, a cell is partly crystallised if its cations' strongest Bragg peak is over half a perfect crystal's. Glassy ones have 0.15 to 0.4 of it, and some lie between.", "The hybrid's gaps of these glasses can miss those of real films by about 2 eV either way. Silica's is 9.9 eV against a measured 8.9 (Afanas'ev and Stesmans, 2000)."], "quench_ps": 14.1, "partly_crystallised": false, "density_g_cm3": 6.199, "optical_permittivity_zz": 4.707, "gap_ev": {"r2scan": 1.956, "hse06": 2.801, "dielectric_dependent_pbe0": 3.229, "dielectric_dependent_pbe0_with_vibrations": 3.123}, "cations": {"Nd": {"anions_around": 6.0, "median_bond_angstrom": 2.422}, "Zn": {"anions_around": 3.5, "median_bond_angstrom": 1.97}}, "largest_force_left_ev_angstrom": 0.029, "structure_from_learned_potential": {"lattice_angstrom": [[12.11, 0.0, 0.0], [0.0, 12.11, 0.0], [0.0, 0.0, 12.11]], "sites_fractional": [["Zn", 0.738, 0.2022, 0.4575], ["O", 0.3155, 0.8438, 0.061], ["Zn", 0.3865, 0.179, 0.6502], ["Nd", 0.7337, 0.8584, 0.7566], ["Nd", 0.5858, 0.9622, 0.5166], ["Zn", 0.1101, 0.775, 0.5664], ["O", 0.1711, 0.9161, 0.6343], ["Nd", 0.0367, 0.8721, 0.8116], ["Nd", 0.9271, 0.1668, 0.2702], ["O", 0.0757, 0.7483, 0.9586], ["Nd", 0.6644, 0.2553, 0.0965], ["O", 0.2062, 0.6687, 0.4879], ["Zn", 0.6128, 0.1512, 0.6652], ["Nd", 0.0578, 0.5189, 0.6752], ["Nd", 0.2155, 0.6219, 0.8882], ["Nd", 0.4874, 0.1197, 0.9043], ["O", 0.9589, 0.2289, 0.9321], ["Zn", 0.8664, 0.6492, 0.1782], ["Nd", 0.9207, 0.0019, 0.5526], ["O", 0.9787, 0.1072, 0.7051], ["O", 0.7636, 0.6572, 0.7197], ["O", 0.329, 0.7566, 0.8361], ["N", 0.3124, 0.3719, 0.2037], ["Nd", 0.6383, 0.75, 0.2725], ["O", 0.5516, 0.801, 0.7832], ["O", 0.0665, 0.0939, 0.4479], ["Nd", 0.4811, 0.7656, 0.9665], ["O", 0.2183, 0.7116, 0.2502], ["O", 0.8387, 0.9457, 0.8885], ["N", 0.1219, 0.3879, 0.4026], ["O", 0.9926, 0.738, 0.2096], ["O", 0.3707, 0.2597, 0.7945], ["N", 0.4821, 0.0547, 0.6997], ["Zn", 0.5253, 0.3178, 0.4832], ["Zn", 0.171, 0.3316, 0.2617], ["Zn", 0.7185, 0.0055, 0.2912], ["O", 0.1366, 0.3287, 0.6539], ["Zn", 0.329, 0.7009, 0.1384], ["N", 0.5017, 0.3301, 0.9826], ["O", 0.2773, 0.1645, 0.5388], ["Nd", 0.3297, 0.7888, 0.3857], ["O", 0.7318, 0.0234, 0.6504], ["Zn", 0.3459, 0.3191, 0.9672], ["N", 0.6117, 0.5506, 0.8995], ["Zn", 0.399, 0.2529, 0.1574], ["Nd", 0.4497, 0.5103, 0.2589], ["Zn", 0.686, 0.6059, 0.041], ["O", 0.256, 0.5077, 0.7355], ["Zn", 0.7852, 0.336, 0.6204], ["O", 0.9066, 0.3843, 0.7166], ["Nd", 0.1272, 0.8565, 0.1121], ["O", 0.3334, 0.1322, 0.0337], ["O", 0.4432, 0.6202, 0.4222], ["Nd", 0.846, 0.6972, 0.5272], ["O", 0.8081, 0.0637, 0.4093], ["O", 0.985, 0.8214, 0.4521], ["Zn", 0.5456, 0.1533, 0.3352], ["O", 0.0114, 0.5284, 0.8684], ["Zn", 0.4914, 0.493, 0.9956], ["N", 0.09, 0.5225, 0.1281], ["O", 0.0182, 0.9905, 0.2296], ["N", 0.3619, 0.5775, 0.0414], ["O", 0.5303, 0.9537, 0.0028], ["Nd", 0.1374, 0.1554, 0.9975], ["N", 0.828, 0.3292, 0.4656], ["O", 0.6199, 0.5472, 0.1843], ["O", 0.0721, 0.2412, 0.1654], ["Zn", 0.9725, 0.3879, 0.4525], ["O", 0.8968, 0.8472, 0.6628], ["Nd", 0.418, 0.9809, 0.165], ["Nd", 0.0869, 0.6011, 0.323], ["Nd", 0.7475, 0.4514, 0.3121], ["Zn", 0.1784, 0.0507, 0.5607], ["N", 0.8459, 0.5687, 0.0425], ["O", 0.7704, 0.1007, 0.1717], ["Nd", 0.342, 0.5297, 0.5647], ["Zn", 0.0082, 0.2586, 0.706], ["O", 0.6672, 0.7748, 0.4921], ["Nd", 0.525, 0.3936, 0.7676], ["O", 0.5111, 0.5791, 0.6494], ["Nd", 0.7302, 0.9485, 0.05], ["O", 0.7876, 0.8698, 0.2368], ["O", 0.8031, 0.635, 0.3271], ["O", 0.4523, 0.7592, 0.229], ["Nd", 0.8171, 0.5211, 0.8426], ["Zn", 0.184, 0.2814, 0.4991], ["O", 0.1059, 0.9783, 0.9545], ["Nd", 0.3693, 0.8841, 0.7101], ["O", 0.4408, 0.833, 0.5446], ["N", 0.5853, 0.1678, 0.4839], ["Zn", 0.138, 0.0165, 0.3346], ["O", 0.8325, 0.3294, 0.1881], ["O", 0.1954, 0.3413, 0.9367], ["Zn", 0.2363, 0.3483, 0.7771], ["O", 0.5696, 0.9507, 0.3202], ["Zn", 0.2404, 0.4803, 0.1049], ["O", 0.963, 0.5483, 0.5039], ["Zn", 0.5397, 0.6909, 0.5367], ["O", 0.6553, 0.7665, 0.0686], ["Nd", 0.8256, 0.1461, 0.829], ["Zn", 0.9367, 0.8609, 0.2985], ["Nd", 0.9778, 0.3868, 0.0532], ["O", 0.2682, 0.9545, 0.2899], ["O", 0.0886, 0.7059, 0.7115], ["O", 0.6786, 0.1302, 0.9545], ["Zn", 0.0035, 0.6199, 0.0176], ["O", 0.5706, 0.4012, 0.36], ["N", 0.5199, 0.1607, 0.1884], ["N", 0.68, 0.2841, 0.7263], ["O", 0.425, 0.3564, 0.5934], ["Zn", 0.5965, 0.6442, 0.7683]]}, "structure_after_r2scan": {"lattice_angstrom": [[12.135, 0.189, -0.082], [0.189, 12.01, 0.111], [-0.082, 0.111, 11.712]], "sites_fractional": [["Zn", 0.737, 0.2067, 0.4538], ["O", 0.3148, 0.8487, 0.0451], ["Zn", 0.3852, 0.188, 0.6438], ["Nd", 0.7479, 0.844, 0.7698], ["Nd", 0.5842, 0.9519, 0.5345], ["Zn", 0.1091, 0.7759, 0.5721], ["O", 0.1536, 0.9244, 0.6462], ["Nd", 0.0391, 0.8723, 0.8164], ["Nd", 0.9246, 0.1623, 0.2716], ["O", 0.0839, 0.7436, 0.964], ["Nd", 0.658, 0.2467, 0.1], ["O", 0.2091, 0.6748, 0.4865], ["Zn", 0.6094, 0.152, 0.6609], ["Nd", 0.0594, 0.5152, 0.6833], ["Nd", 0.2282, 0.6401, 0.8754], ["Nd", 0.4924, 0.1209, 0.898], ["O", 0.9687, 0.2335, 0.9119], ["Zn", 0.8651, 0.6588, 0.1749], ["Nd", 0.9177, 0.9912, 0.5539], ["O", 0.9871, 0.1067, 0.6969], ["O", 0.7684, 0.6504, 0.7125], ["O", 0.3399, 0.7687, 0.8176], ["N", 0.3124, 0.3792, 0.2191], ["Nd", 0.6374, 0.7503, 0.2724], ["O", 0.5641, 0.8044, 0.7681], ["O", 0.0495, 0.0964, 0.4465], ["Nd", 0.4865, 0.777, 0.9528], ["O", 0.2229, 0.7042, 0.2416], ["O", 0.8479, 0.9427, 0.8964], ["N", 0.1226, 0.4003, 0.4141], ["O", 0.9947, 0.7395, 0.2071], ["O", 0.3806, 0.266, 0.793], ["N", 0.48, 0.0556, 0.6973], ["Zn", 0.5225, 0.313, 0.4626], ["Zn", 0.1578, 0.3515, 0.2587], ["Zn", 0.7195, 0.9984, 0.2995], ["O", 0.1326, 0.3245, 0.6763], ["Zn", 0.3339, 0.7073, 0.1267], ["N", 0.5106, 0.3291, 0.9764], ["O", 0.2578, 0.1541, 0.5552], ["Nd", 0.328, 0.7882, 0.3774], ["O", 0.737, 0.0119, 0.6626], ["Zn", 0.3563, 0.2996, 0.9895], ["N", 0.6149, 0.545, 0.893], ["Zn", 0.4034, 0.2594, 0.2035], ["Nd", 0.45, 0.5163, 0.2519], ["Zn", 0.6889, 0.6058, 0.0352], ["O", 0.2574, 0.5086, 0.7341], ["Zn", 0.7875, 0.337, 0.6148], ["O", 0.9033, 0.3934, 0.7104], ["Nd", 0.1296, 0.8585, 0.1158], ["O", 0.3323, 0.1239, 0.0162], ["O", 0.4416, 0.6206, 0.4147], ["Nd", 0.8448, 0.6982, 0.524], ["O", 0.809, 0.0637, 0.413], ["O", 0.9811, 0.8225, 0.4536], ["Zn", 0.5444, 0.1252, 0.3391], ["O", 0.0102, 0.5171, 0.8752], ["Zn", 0.4935, 0.4917, 0.9894], ["N", 0.0906, 0.5064, 0.1456], ["O", 0.0178, 0.9919, 0.2266], ["N", 0.3635, 0.5767, 0.0367], ["O", 0.5324, 0.955, 0.0008], ["Nd", 0.1408, 0.156, 0.0059], ["N", 0.8253, 0.3354, 0.4532], ["O", 0.6171, 0.5657, 0.1847], ["O", 0.0698, 0.2393, 0.1685], ["Zn", 0.9711, 0.3924, 0.4579], ["O", 0.9023, 0.8341, 0.6677], ["Nd", 0.4114, 0.9802, 0.1552], ["Nd", 0.0894, 0.6043, 0.3287], ["Nd", 0.7486, 0.4532, 0.294], ["Zn", 0.1285, 0.0852, 0.6047], ["N", 0.8494, 0.5647, 0.0439], ["O", 0.7688, 0.0951, 0.1757], ["Nd", 0.3395, 0.5284, 0.5602], ["Zn", 0.0101, 0.2659, 0.7529], ["O", 0.6609, 0.77, 0.4892], ["Nd", 0.5293, 0.3915, 0.7641], ["O", 0.5061, 0.5716, 0.6473], ["Nd", 0.7292, 0.9495, 0.0504], ["O", 0.7853, 0.8639, 0.2353], ["O", 0.8014, 0.6329, 0.3287], ["O", 0.4524, 0.7755, 0.2223], ["Nd", 0.8151, 0.5134, 0.8397], ["Zn", 0.1822, 0.2862, 0.5094], ["O", 0.1038, 0.9819, 0.9594], ["Nd", 0.3482, 0.9078, 0.6943], ["O", 0.431, 0.838, 0.541], ["N", 0.5897, 0.1622, 0.4867], ["Zn", 0.1381, 0.0229, 0.3433], ["O", 0.8275, 0.3246, 0.173], ["O", 0.2047, 0.3416, 0.9561], ["Zn", 0.2438, 0.3528, 0.7922], ["O", 0.5693, 0.9504, 0.3298], ["Zn", 0.241, 0.4773, 0.093], ["O", 0.9678, 0.5559, 0.5105], ["Zn", 0.5318, 0.6922, 0.537], ["O", 0.6622, 0.7684, 0.0534], ["Nd", 0.8227, 0.1338, 0.8217], ["Zn", 0.9381, 0.865, 0.2942], ["Nd", 0.9759, 0.3864, 0.0518], ["O", 0.2577, 0.9528, 0.2778], ["O", 0.1015, 0.7027, 0.7218], ["O", 0.6829, 0.1258, 0.9512], ["Zn", 0.0116, 0.6141, 0.0214], ["O", 0.576, 0.3852, 0.33], ["N", 0.5119, 0.1521, 0.1877], ["N", 0.6867, 0.2773, 0.7256], ["O", 0.4218, 0.351, 0.5767], ["Zn", 0.5987, 0.6442, 0.76]]}, "run_times": ["r²SCAN and HSE06 on the channel in our DFT code, 2 runs (3 to 12 atoms): 24 to 45 s each on 16 vCPUs (AMD EPYC, Intel Xeon).", "melt, quench and vibrations of the glass with PET-MAD, 6 runs (111 atoms): 987 to 1,291 s each on 4 vCPUs (Intel Xeon).", "r²SCAN relaxation of the glass in our DFT code, with no result: 482 s on 16 vCPUs (AMD EPYC).", "r²SCAN relaxation of the glass in our DFT code, 5 runs (111 atoms): 195 to 603 s each on 16 vCPUs (AMD EPYC).", "levels of the glass in our DFT code, once with HSE06 and twice with dielectric-dependent PBE0, 5 runs (111 atoms): 433 to 662 s each on 16 vCPUs (AMD EPYC, Intel Xeon).", "melt and quench of the film with PET-MAD, 16 runs (144 atoms): 1,011 to 2,957 s each on 4 vCPUs (AMD EPYC, Intel Xeon).", "relaxation of the sheet on the film with PET-MAD and D3, 16 runs (180 atoms): 258 to 596 s each on 4 vCPUs (AMD EPYC, Intel Xeon).", "r²SCAN+rVV10 relaxation of the stack in our DFT code, 16 runs (180 atoms): 125 to 251 s each on 16 vCPUs (AMD EPYC)."]}